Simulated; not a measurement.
{"formula": "Cr2P", "space_group": "P-62m", "property": "band gap", "method": {"name": "HSE06, without phonons or spin–orbit coupling", "program": "dft", "known_error": "In our tests HSE06 closed several narrow gaps, of up to 0.3 eV, and an optical one of 0.75 eV. A zero can also be false where the real crystal has a lower symmetry."}, "notes": ["The run keeps the crystal's symmetry, so it could miss a gap that needs orbitals or charges to order.", "The remaining notes are on the crystal's structure and ground state.", "r²SCAN can give a metal moments that are too large, or that the real one lacks, and can choose the wrong order.", "r²SCAN's large moments on Cr made several metals' volumes over 5% too large in our tests."], "caution": "The crystal's structure or ground state is in some doubt; see the notes after the results.", "structure": {"cell": {"a": 6.233, "c": 3.529}, "sites": [["Cr", "3f", 0.3976, 0, 0], ["Cr", "3g", 0.7491, 0, 0.5], ["P", "1a", 0, 0, 0], ["P", "2d", "1/3", "2/3", 0.5]], "relaxed_in": "r²SCAN", "starting_structure": "a measured one from the Crystallography Open Database"}, "values": {"band_gap_eV": 0.0}, "ground_state": {"method": "r²SCAN", "program": "dft", "energy_above_hull_meV_per_atom": 0, "band_gap_eV": 0.0, "magnetic_order": "ferrimagnetic"}, "notes_on_the_results": {"notes": ["Neither spin has a gap at the Fermi level in HSE06.", "The remaining notes are on the crystal's structure and ground state.", "The crystal's relaxation moved far from the starting structure.", "Its volume ends 9% larger than in the measured structure from which it began, which is beyond the usual error.", "The crystal's relaxation began in space group Imm2 with 18 atoms in the primitive cell, and ended within 0.03 Å of the higher symmetry of space group P-62m."]}, "run_times": {"this_property": ["HSE06 single point with band energies (9 atoms, 150 k-points, bands at 9 k-points, spin-polarised): 5.4 min on 16 vCPUs (AMD EPYC).", "HSE06 single point (9 atoms, 150 k-points, spin-polarised): 2.2 min on 16 vCPUs (AMD EPYC).", "Together these used 2.0 vCPU-hours."]}}